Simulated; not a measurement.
{"formula": "Cs2AgCaCl6", "space_group": "P4/mmm", "property": "band gap", "method": {"name": "HSE06, without phonons or spin–orbit coupling", "program": "dft", "known_error": "In our tests HSE06 left no gap in two magnets that are measured to have one of about 1 eV or more."}, "notes": ["The calculation keeps the crystal's symmetry, so it could miss a gap that needs orbitals or charges to order, or atoms to pair.", "The remaining notes are on the crystal's structure and ground state.", "Without a U, r²SCAN+rVV10 can turn an insulating oxide or halide with moments into a metal.", "r²SCAN+rVV10 can give a metal moments that are too large, or that the real one lacks, and can choose the wrong order."], "caution": "The crystal's structure or ground state is in some doubt; see the notes after the results.", "values": {"band_gap_eV": 0.0, "sizes_of_the_largest_moments_within_atomic_spheres_μB": {"Ag": 0.39, "Cl": 0.17}}, "structure": {"cell": {"a": 5.257, "c": 10.448}, "sites": [["Cs", "2g", 0, 0, 0.2404], ["Ag", "1c", 0.5, 0.5, 0], ["Ca", "1d", 0.5, 0.5, 0.5], ["Cl", "2e", 0, 0.5, 0.5], ["Cl", "2f", 0, 0.5, 0], ["Cl", "2h", 0.5, 0.5, 0.2402]], "relaxed_in": "r²SCAN+rVV10", "starting_structure": "a calculated one from the Alexandria database"}, "ground_state": {"method": "r²SCAN+rVV10", "program": "dft", "energy_above_hull_meV_per_atom": 34, "band_gap_eV": 0.0, "magnetic_order": "antiferromagnetic", "kind_of_order_is_decided_in_this_method": false}, "notes_on_the_results": {"notes": ["The remaining notes are on the crystal's structure and ground state.", "The magnetic order is undecided, since the lowest states are too close to rank with confidence."]}, "run_times": {"this_property": ["HSE06 single point with band energies, 2 runs (20 atoms, 36 k-points, bands at 6 k-points, spin-polarised): 55 to 57 s each on 32 vCPUs (Intel Xeon).", "PBEsol+U single point, 2 runs (20 atoms, 9 k-points, spin-polarised): 11 to 14 s each on 4 vCPUs (Intel Xeon).", "PBEsol+U search for the lowest filling of the orbitals (20 atoms, 9 k-points, spin-polarised, light settings): 11 s on 4 vCPUs (Intel Xeon).", "Together these used 62 vCPU-minutes."]}}